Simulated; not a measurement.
{"formula": "Sc2NbZn", "space_group": "P4/mmm", "property": "Bader charges", "method": {"name": "r²SCAN, with Bader's analysis of the density", "program": "our DFT code", "known_error": "In our tests on over 100 crystals, our DFT code's and VASP's mean charges of an element differed by 0.01 e in the median, and by about 0.3 e at most, in perchlorates, where our DFT code's match a calculation with all the electrons."}, "notes": ["A Bader charge is not an oxidation state: in a salt it's usually smaller, and in an alloy it also counts how the atoms share the space.", "Our own script averages the atoms' charges, and gives any maximum of the density on a bond between two like atoms of a non-metal or metalloid to those atoms.", "Electrons between the atoms, as in an electride, count as an atom's unless the density has a maximum there."], "structure": {"cell": {"a": 3.12, "c": 8.018}, "sites": [["Sc", "2g", 0, 0, 0.2664], ["Nb", "1c", 0.5, 0.5, 0], ["Zn", "1d", 0.5, 0.5, 0.5]], "relaxed_in": "r²SCAN", "starting_structure": "a calculated one from the Alexandria database"}, "values": {"mean_charges_e": {"Sc": 1.32, "Nb": -1.31, "Zn": -1.33}, "mean_basin_volumes_Å3": {"Sc": 12.4, "Nb": 29.3, "Zn": 23.9}}, "ground_state": {"method": "r²SCAN", "program": "our DFT code", "energy_above_hull_meV_per_atom": 119, "magnetic_order": "none"}, "run_times": {"this_property": ["Our DFT code, r²SCAN single point with Bader charges (4 atoms, 2,700 k-points): 26 s on 4 vCPUs (Intel Xeon)."]}}